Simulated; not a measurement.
{"formula": "Sc2NiAg", "space_group": "Fm-3m", "property": "Bader charges", "method": {"name": "r²SCAN, with Bader's analysis of the density", "program": "our DFT code", "known_error": "In our tests on over 100 crystals, our DFT code's and VASP's mean charges of an element differed by 0.01 e in the median, and by about 0.3 e at most, in perchlorates, where our DFT code's match a calculation with all the electrons."}, "notes": ["A Bader charge is not an oxidation state: in a salt it's usually smaller, and in an alloy it also counts how the atoms share the space.", "Our own script averages the atoms' charges, and gives any maximum of the density on a bond between two like atoms of a non-metal or metalloid to those atoms.", "Electrons between the atoms, as in an electride, count as an atom's unless the density has a maximum there."], "caution": "The crystal's structure or ground state is in some doubt; see the notes after the results.", "structure": {"cell": {"a": 6.577}, "sites": [["Sc", "8c", 0.25, 0.25, 0.25], ["Ni", "4a", 0, 0, 0], ["Ag", "4b", 0.5, 0.5, 0.5]], "relaxed_in": "r²SCAN", "starting_structure": "a calculated one from the Alexandria database"}, "values": {"mean_charges_e": {"Sc": 1.52, "Ni": -1.53, "Ag": -1.51}, "mean_basin_volumes_Å3": {"Sc": 11.5, "Ni": 22.9, "Ag": 25.3}}, "ground_state": {"method": "r²SCAN", "program": "our DFT code", "energy_above_hull_meV_per_atom": 58, "magnetic_order": "none"}, "notes_on_the_results": {"notes": ["The remaining notes are on the crystal's structure and ground state.", "Another structure of this formula, one from Alexandria in space group P4/mmm, lies 55 meV per atom below the crystal."]}, "run_times": {"this_property": ["Our DFT code, r²SCAN single point with Bader charges (4 atoms, 14×14×14 k-mesh): 13 s on 4 vCPUs (Intel Xeon)."]}}